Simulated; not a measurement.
{"formula": "CaLa2Se3", "space_group": "Immm", "property": "electric field gradients and quadrupole couplings", "method": {"name": "r²SCAN+rVV10", "program": "dft", "known_error": "In our tests on 74 crystals, 83 quadrupole couplings of various elements lay typically 10% from the measured ones, and within 25% four times in five, though small ones can be far off."}, "notes": ["The gradients are for atoms at rest. Vzz is the tensor's principal value of largest size. A coupling is the size of eQVzz/h, for the isotope's tabulated quadrupole moment Q (Stone, IAEA, INDC(NDS)-0833, 2021). A site's number counts its element's sites in the structure's order."], "caution": "Some of these results are doubtful; see the notes after them.", "values": {"sites": {"Ca": {"Vzz_1e21_V_per_m2": 0.66, "asymmetry": 0.33, "isotope": "43Ca", "quadrupole_coupling_size_MHz": 0.653, "highest_NQR_line_MHz": 0.138}, "La": {"Vzz_1e21_V_per_m2": 1.17, "asymmetry": 0.61, "Vzz_axis": "along a", "isotope": "139La", "quadrupole_coupling_size_MHz": 5.81, "highest_NQR_line_MHz": 1.2}, "Se1": {"Vzz_1e21_V_per_m2": 2.12, "asymmetry": 0.94}, "Se2": {"Vzz_1e21_V_per_m2": -1.43, "asymmetry": 0.69}}}, "structure": {"cell": {"a": 4.226, "b": 6.034, "c": 12.866}, "sites": [["Ca", "2a", 0, 0, 0], ["La", "4i", 0, 0, 0.3323], ["Se", "2d", 0.5, 0, 0.5], ["Se", "4j", 0.5, 0, 0.1587]], "relaxed_in": "r²SCAN+rVV10", "starting_structure": "a calculated one from the Alexandria database"}, "ground_state": {"method": "r²SCAN+rVV10", "program": "dft", "energy_above_hull_meV_per_atom": 40, "magnetic_order": "none"}, "notes_on_the_results": {"notes": ["At La, a coarser mesh of k-points changes the gradient by 5%.", "At Ca, Se1 and Se2, a coarser mesh of k-points may change the gradient by up to a quarter, or by 0.04 × 10²¹ V/m² where it is small.", "Where the asymmetry is near 1, Vzz's sign and axis say little.", "The remaining notes are on the crystal's structure and ground state.", "Another structure of this formula, one from OQMD in space group P-3m1, lies 19 meV per atom below the crystal."]}, "run_times": {"this_property": ["r²SCAN+rVV10 single point with electric field gradients, 2 runs (6 atoms): 10 s (2,560 k-points) and 11 s (1,125 k-points) on 16 vCPUs."]}}